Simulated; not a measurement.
{"formula": "KCu(CO3)F", "space_group": "Pmc2_1", "property": "altermagnetism and spin splitting", "method": {"name": "r²SCAN+U (U = 3 eV on Cu)", "program": "dft", "known_error": "Its classing of a given order agreed with a second analysis for all 137 antiferromagnets in our tests, so it is as sure as the calculated order and structure."}, "notes": ["The remaining notes are on the crystal's structure and ground state.", "In our tests on ten oxides and oxychlorides of divalent Cu, the gap in r²SCAN with a U missed measured ones by 0.4 eV on average, and was from 1.0 too narrow to 0.4 too wide.", "r²SCAN+U can choose the wrong magnetic order, or give one to a crystal that really has none."], "values": {"is_altermagnet": false, "largest_spin_moment_within_a_sphere_μB": 0.72, "best_other_order_less_best_altermagnet_meV_per_magnetic_atom": -36}, "structure": {"cell": {"a": 3.988, "b": 5.007, "c": 8.982}, "sites": [["K", "2a", 0, 0.2104, 0], ["Cu", "2b", 0.5, 0.2856, 0.3446], ["C", "2b", 0.5, 0.2829, 0.664], ["O", "2b", 0.5, 0.1441, 0.543], ["O", "2b", 0.5, 0.1678, 0.7894], ["O", "2b", 0.5, 0.4585, 0.1536], ["F", "2a", 0, 0.3093, 0.3509]], "relaxed_in": "r²SCAN+U (U = 3 eV on Cu)", "starting_structure": "a measured one from the Crystallography Open Database"}, "ground_state": {"method": "r²SCAN+U", "program": "dft", "energy_above_hull_meV_per_atom": 0, "magnetic_order": "antiferromagnetic"}, "notes_on_the_results": {"notes": ["In the calculated order, spins are opposed in all of the Cu–Cu pairs at 3.99 Å and in all at 4.98 Å. The real crystal's pattern can be another.", "It isn't an altermagnet, since a translation takes one spin's atoms to the other's, which makes the two spins' bands the same at every k-point. Of the orders that were searched, the best altermagnet lies 36 meV per Cu higher. That compares the best order of each sort on the structure and k-points of the search's rougher runs, and so leaves out what each gains by relaxing."]}}